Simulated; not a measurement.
{"formula": "Sr3Al2WO9", "space_group": "P-3m1", "property": "Seebeck coefficient against doping and temperature", "of": {"carriers": "electrons"}, "method": {"name": "Boltzmann equation at a constant relaxation time, on r²SCAN's bands with spin–orbit coupling", "program": "The DFT code and BoltzTraP2 26.3.1", "known_error": "In our only tests with gaps over 1 eV in r²SCAN, on three oxides and TiCoSb, whose gaps reach 2.2 eV, it fell short of all 14 measured coefficients, typically by a third."}, "notes": ["BoltzTraP2 interpolated the bands from 183 k-points that symmetry leaves distinct, and misses further points near the edges by about 1 meV.", "Each mass is that of one parabolic band with as many electrons and the same conductivity or Seebeck coefficient.", "The values without an axis are for grains of all orientations side by side.", "While one sign of carrier conducts, the coefficient depends on how the relaxation time changes with energy, and not on its length. The second set of values has scattering in proportion to the density of states, which in doped crystals missed measurements by more, nearly always falling short, and sometimes had the wrong sign.", "Doping only moves the Fermi level in the static crystal's bands, which is crude at 10²¹ per cm³. Phonon drag and polarons are left out, and whether the crystal can be so doped or so heated isn't calculated.", "The remaining notes are on the crystal's structure and ground state.", "The gap in r²SCAN is typically 20 to 30% too narrow, by our tests.", "With spin–orbit coupling a gap in r²SCAN is usually too narrow, so it needn't be nearer the real one than the gap without."], "caution": "Some of these results are doubtful; see the notes after them.", "values": {"net_doping_per_cm3": [1e+18, 1e+19, 1e+20, 1e+21], "seebeck_coefficient_microvolt_per_K": {"300 K": [-552, -358, -194, -126], "600 K": [-733, -536, -345, -184], "900 K": [-798, -599, -403, -214]}, "seebeck_coefficient_with_scattering_by_density_of_states_microvolt_per_K": {"300 K": [-457, -262, -88, -9], "600 K": [-590, -392, -202, -68], "900 K": [-680, -482, -288, -125]}, "seebeck_coefficient_by_axis_microvolt_per_K": {"a": {"300 K": [-553, -359, -196, -131], "600 K": [-739, -542, -352, -190], "900 K": [-804, -606, -409, -221]}, "c": {"300 K": [-549, -354, -188, -105], "600 K": [-702, -504, -313, -145], "900 K": [-757, -558, -362, -171]}}, "conductivity_over_relaxation_time_1e18_per_ohm_m_s": {"300 K": [0.018, 0.18, 1.6, 12], "600 K": [0.013, 0.13, 1.2, 11], "900 K": [0.0099, 0.099, 0.98, 9.0]}, "conductivity_over_relaxation_time_by_axis_1e18_per_ohm_m_s": {"a": {"300 K": [0.022, 0.22, 2.0, 15], "600 K": [0.016, 0.16, 1.5, 14], "900 K": [0.013, 0.13, 1.3, 12]}, "c": {"300 K": [0.01, 0.1, 0.91, 6.3], "600 K": [0.0062, 0.062, 0.6, 4.6], "900 K": [0.0041, 0.041, 0.4, 3.4]}}, "fermi_level_above_the_conduction_band_bottom_eV": {"300 K": [-0.1, -0.04, 0.04, 0.14], "600 K": [-0.28, -0.16, -0.04, 0.1], "900 K": [-0.5, -0.32, -0.14, 0.05]}, "conductivity_mass_in_electron_masses": {"300 K": [1.5, 1.6, 1.8, 2.3], "600 K": [2.2, 2.3, 2.3, 2.7], "900 K": [2.8, 2.9, 2.9, 3.1]}, "seebeck_mass_in_electron_masses": {"300 K": [1.6, 1.6, 2.0, 4.8], "600 K": [3.2, 3.2, 3.4, 4.2], "900 K": [3.5, 3.5, 3.5, 3.6]}, "highest_power_factor_over_relaxation_time_1e10_W_per_m_K2_s": {"300 K": 19, "600 K": 36, "900 K": 41}, "doping_at_that_power_factor_per_cm3": {"300 K": 1e+21, "600 K": 1e+21, "900 K": 1e+21}, "seebeck_coefficient_at_that_power_factor_microvolt_per_K": {"300 K": -126, "600 K": -184, "900 K": -214}, "gap_of_these_bands_eV": 2.37}, "structure": {"cell": {"a": 5.426, "c": 6.684}, "sites": [["Sr", "1a", 0, 0, 0], ["Sr", "2d", "1/3", "2/3", 0.3143], ["Al", "2d", "1/3", "2/3", 0.8522], ["W", "1b", 0, 0, 0.5], ["O", "3e", 0.5, 0, 0], ["O", "6i", 0.1669, 0.8331, 0.6651]], "relaxed_in": "r²SCAN", "starting_structure": "a calculated one from the Alexandria database"}, "ground_state": {"method": "r²SCAN", "program": "dft", "energy_above_hull_meV_per_atom": 0, "magnetic_order": "none"}, "notes_on_the_results": {"notes": ["The bands have a gap of 2.37 eV, against a gap of 2.48 eV without spin–orbit coupling.", "Within 0.3 eV of their bottom, the conduction bands have minima at Γ (one valley) and at Γ (one valley, 0.12 eV higher).", "The highest power factor is sought among the dopings of 10¹⁷ to 10²¹ per cm³ that give the coefficient the carriers' own sign, and leave the Fermi level within 0.5 eV of the gap. At 300, 600 and 900 K it is still rising at one of those limits."]}, "run_times": {"this_property": ["r²SCAN+SOC single point with band energies, 2 runs (15 atoms, 72 k-points): 13 s (bands at 38 k-points) and 94 s (bands at 173 k-points) on 16 vCPUs.", "BoltzTraP2, band interpolation and Boltzmann transport (15 atoms, 8 bands, 183 irreducible k-points): 4 s on 4 vCPUs (AMD EPYC).", "BoltzTraP2, band interpolation and search for valleys (15 atoms, 8 bands, 183 irreducible k-points): 2 s on 4 vCPUs (Intel Xeon).", "Together these used 29 vCPU-minutes."]}}